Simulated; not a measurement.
{"formula": "Sc2Fe9Ga8", "space_group": "R-3m", "property": "Bader charges", "method": {"name": "r²SCAN, with Bader's analysis of the density", "program": "our DFT code", "known_error": "In our tests on over 100 crystals, our DFT code's and VASP's mean charges of an element differed by 0.01 e in the median, and by about 0.3 e at most, in perchlorates, where our DFT code's match a calculation with all the electrons."}, "notes": ["Sites are numbered by element in the order of the structure's list, and are given only where an element's atoms differ by 0.05 e or more.", "A Bader charge is not an oxidation state: in a salt it's usually smaller, and in an alloy it also counts how the atoms share the space.", "Our own script averages the atoms' charges, and gives any maximum of the density on a bond between two like atoms of a non-metal or metalloid to those atoms.", "Electrons between the atoms, as in an electride, count as an atom's unless the density has a maximum there.", "The remaining notes are on the crystal's structure and ground state.", "r²SCAN puts the magnetic metals Cr, Fe and Co too low in energy beside many of their compounds, so one that has been made can seem unstable, most of all where that element is among its competing phases.", "r²SCAN can give a metal moments that are too large, or that the real one lacks, and can choose the wrong order."], "caution": "The crystal's structure or ground state is in some doubt; see the notes after the results.", "values": {"mean_charges_e": {"Sc": 1.53, "Fe": -0.17, "Ga": -0.19}, "charges_of_unlike_sites_e": {"Fe1": -0.08, "Fe2": -0.22, "Ga1": -0.11, "Ga2": -0.21}, "mean_basin_volumes_Å3": {"Sc": 11.3, "Fe": 13.1, "Ga": 16.2}}, "structure": {"cell": {"a": 8.65, "c": 12.508}, "sites": [["Sc", "6c", 0, 0, 0.3737], ["Fe", "9d", 0.5, 0, 0.5], ["Fe", "18h", 0.1654, 0.8346, 0.4982], ["Ga", "6c", 0, 0, 0.141], ["Ga", "18f", 0.3267, 0, 0]], "relaxed_in": "r²SCAN", "starting_structure": "a guess, made by putting other elements into another crystal's structure, and relaxing or resizing it with learned potentials"}, "ground_state": {"method": "r²SCAN", "program": "our DFT code", "energy_above_hull_meV_per_atom": 3, "magnetic_order": "antiferromagnetic", "kind_of_order_is_decided_in_this_method": false}, "notes_on_the_results": {"notes": ["The remaining notes are on the crystal's structure and ground state.", "The magnetic order is undecided, since the lowest states are too close to rank with confidence."]}, "run_times": {"this_property": ["Our DFT code, r²SCAN single point with Bader charges (38 atoms, 200 k-points, spin-polarised): 2.1 min on 16 vCPUs (Intel Xeon)."]}}